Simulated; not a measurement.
{"formula": "PdC10N2H10Cl4", "space_group": "C2/m", "property": "band gap", "method": {"name": "HSE06, without phonons or spin–orbit coupling, but for the values that name the coupling", "program": "dft", "known_error": ""}, "notes": ["HSE06's band edges were sought on its k-mesh, at points where the ground state's bands lie at or near their edges, and where its own levels pointed to a narrower gap. So a place that symmetry doesn't fix is usually taken from those bands, and is only rough.", "Coordinates of k are in the reciprocal axes of the conventional cell."], "structure": {"cell": {"a": 10.042, "b": 11.738, "c": 6.743, "beta": 130.19}, "sites": [["N", "4i", 0.2841, 0, 0.8389], ["H", "4i", 0.2175, 0, 0.6418], ["H", "8j", 0.0541, 0.3156, 0.6834], ["H", "8j", 0.2088, 0.3243, 0.1544], ["Pd", "2a", 0, 0, 0], ["C", "4i", 0.4553, 0, 0.3604], ["C", "8j", 0.0884, 0.3979, 0.7764], ["C", "8j", 0.1746, 0.3999, 0.0382], ["Cl", "8j", 0.1105, 0.1393, 0.3133]], "relaxed_in": "r²SCAN+rVV10", "starting_structure": "a measured one from the Crystallography Open Database"}, "values": {"band_gap_eV": 2.49, "gap_type": "indirect", "valence_top_at": "zone-boundary point k = (0, 1, 0)", "conduction_bottom_at": "near k = (0.28, 0, −0.46)", "least_direct_gap_eV": 2.52, "least_direct_gap_at": "near k = (0.38, 0.02, −0.51)", "band_gap_with_spin_orbit_eV": 2.42}, "ground_state": {"method": "r²SCAN+rVV10", "program": "dft", "energy_above_hull_meV_per_atom": 180, "band_gap_eV": 1.37, "magnetic_order": "none"}, "notes_on_the_results": {"notes": ["The gap with spin–orbit coupling is HSE06's, less the 0.07 eV that the coupling takes from the gap in r²SCAN on this structure."]}, "run_times": {"this_property": ["HSE06 single point with band energies (27 atoms, 48 k-points, bands at 7 k-points): 14 s on 16 vCPUs (AMD EPYC).", "r²SCAN single point (27 atoms, 36 k-points): 5 s on 4 vCPUs (AMD EPYC).", "r²SCAN single point (27 atoms, 150 k-points): 5 s on 16 vCPUs (AMD EPYC).", "r²SCAN single point with band energies, 3 runs (27 atoms, 36 k-points): from 7 s (bands at 48 k-points) to 12 s (bands at 87 k-points) on 16 vCPUs (Intel Xeon), summing to 29 s.", "r²SCAN+SOC single point with band energies (27 atoms, 36 k-points, with a search for the band edges over many further k-points): 8 s on 16 vCPUs (AMD EPYC).", "Together these used 15 vCPU-minutes.", "Of these, the runs added for a study of the band edges with spin–orbit coupling (methods run: r²SCAN, r²SCAN+SOC) used 12 vCPU-minutes.", "A calculation may also rest on runs that weren't added for it."]}}